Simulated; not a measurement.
{"formula": "YIrIn4", "space_group": "Cmcm", "property": "optical response and colour of a metal", "method": {"name": "r²SCAN", "program": "dft", "known_error": "In our tests on 21 metals, its reflectance near 633 nm missed the measured one by 4 percentage points in the median, but by 19 to 28 in copper, TiN and AuAl₂, and in an earlier test by 38 in VN."}, "notes": ["The spectrum is that of independent particles, without local fields or spin–orbit coupling. The free electrons' damping isn't calculated, but taken as 0.1 eV. The transitions between bands are smeared by 0.1 eV, and their lifetimes, which would smooth peaks and dips, are left out.", "A reflectance is a flat surface's at normal incidence, and the colour is that of its mirror reflection in daylight. They and ε are means over polarisations. The film is free-standing and has that mean ε, and the sunlight is AM1.5G. The sphere is far smaller than the wavelength, and a value for a range is a mean over photon energy.", "The lowest plasmon is taken as the first energy at which ε₁ rises through zero with an ε₂ under 2, or under 5 if that zero is sharp. The strongest peak of energy loss can lie far higher. Over 8 eV ε₁ often grazes zero, so the plasmon can be many eV wide, and another zero could have counted. Its energy hasn't been tested against measurement."], "structure": {"cell": {"a": 4.383, "b": 16.41, "c": 7.625}, "sites": [["Y", "4c", 0, 0.367, 0.25], ["Ir", "4c", 0, 0.7298, 0.25], ["In", "4a", 0, 0, 0], ["In", "4c", 0, 0.5654, 0.25], ["In", "8f", 0, 0.1826, 0.0493]], "relaxed_in": "r²SCAN", "starting_structure": "a guess, made by putting other elements into a known structure and scaling its cell"}, "values": {"unscreened_plasma_energy_of_free_electrons_eV": 4.58, "least_unscreened_plasma_energy_over_polarisations_eV": 3.54, "polarisation_of_plasmon_and_onset": "along a", "lowest_plasmon_eV": 12.61, "interband_onset_eV": null, "reflectance_percent": {"450 nm": 58, "550 nm": 58, "633 nm": 58, "650 nm": 58}, "permittivity_at_633_nm": {"ε1": -1.2, "ε2": 23}, "interband_ε2": {"0.5 eV": 60, "0.75 eV": 39, "1 eV": 30, "1.25 eV": 29, "1.5 eV": 27, "2 eV": 22, "3 eV": 16, "5 eV": 7.5}, "plasmonic_quality_−ε1/ε2_at_633_nm": 0.05, "colour_CIELAB": {"L*": 81, "a*": -1, "b*": 0, "C*": 1}, "sunlight_absorbed_by_an_opaque_piece_percent": 39, "daylight_through_a_10_nm_film_percent": 19, "width_of_hyperbolic_range_eV": 0.0, "absorption_of_a_small_sphere_in_water_um2_per_um3": {"400 to 700 nm": 13, "700 to 1350 nm": 4.9}, "mean_interband_ε2_from_800_to_2500_nm": 35}, "ground_state": {"method": "r²SCAN", "program": "dft", "energy_above_hull_meV_per_atom": 33, "magnetic_order": "none"}, "notes_on_the_results": {"notes": ["The free electrons' plasma energy is 4.58 eV (5.3 along a, 3.5 along b and 4.7 along c). The plasmon is given for light polarised along a, where the crystal conducts best. With the transitions between bands, the lowest plasmon lies at 12.61 eV, where that polarisation's ε₁ rises through zero and ε₂, with the free electrons' part, is 0.59.", "For light polarised along a, the ε₂ of the transitions between bands is already over 1 at 0.3 eV, the lowest energy that is looked at, so no onset is given. A clear window, in which it stays under 1 just above the plasmon, is looked for only where the plasmon lies under 5 eV.", "At 633 nm, by axis, ε is −3.5 + 17i along a, 7.1 + 26i along b and −7.1 + 25i along c. Depending on the polarisation, it reflects 55% along a, 54% along b and 63% along c, a contrast of 8 points by the unrounded values.", "The absorption of a small sphere of it in water has no strong, clear peak between 0.5 and 5 eV, but rises to 70 μm² per μm³ by 5 eV. The sphere's plasmon needs ε₁ near −3.5 and a small ε₂.", "From 1.07 eV to 2.36 eV, ε₁ is negative for one polarisation and positive for another. But to count as hyperbolic it has to be larger in size than ε₂ in both, and no such range is 0.05 eV wide. Within that stretch it comes nearest at 1.68 eV, where ε is −10 + 23i along a, 10 + 24i along b and −1.0 + 31i along c."]}, "run_times": {"this_property": ["r²SCAN single point with independent-particle optics (12 atoms, 240 k-points, 120-point k-mesh for the optics, 179 bands, k·p interpolation between the k-points): 3.2 min on 4 vCPUs (Intel Xeon)."]}}